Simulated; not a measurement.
{"formula": "OsPS", "space_group": "P2_1/c", "property": "lattice thermal conductivity", "of": {"temperature_K": 600}, "method": {"name": "the phonons' Boltzmann equation with three-phonon, four-phonon and isotope scattering, and wave-like tunnelling between branches, on forces from r²SCAN", "program": "The DFT code, phono3py 4.13 and FourPhonon 1.3, with our own scripts for the force constants", "known_error": "In our test of r²SCAN near 300 K on 44 crystals that are bonded in three dimensions, it lay typically 13% above single crystals' measured values and 50% above polycrystals', and one in ten was off by a factor of 2."}, "notes": ["The conductivity is a mean over directions, for the perfect lattice as it is at 0 K, whether or not that survives to this temperature.", "The force constants were fitted to the forces in 118 randomly displaced supercells, with Born charges found by perturbation theory with r²SCAN.", "The strongest bonds set the cubic forces' share, which says little of a loosely held atom.", "The carriers' medians are weighted by the heat that each mode carries, and that of the free path needn't be the product of the other two. These medians follow whichever modes still carry the heat, so more scattering can raise them.", "Branches are counted from the lowest at each wavevector.", "The phonons' mesh has 729 wavevectors, and a listed mode's share of the heat is that of all its equivalent wavevectors together. The modes nearest Γ also stand for the longer waves that the mesh misses, so their shares, and those of the lowest frequencies, depend on the mesh.", "Tunnelling between branches is in the conductivity, and is left out of the shares of the heat and of the medians.", "The grains' walls are taken to scatter every phonon. The values by axis within one grain include tunnelling.", "The crystal is taken as perfectly ordered, and any mixing of its elements on one kind of site, as in a solid solution, would usually lower the conductivity, and greatly if their masses differ widely.", "Wavevectors q are in the reciprocal axes of the conventional cell.", "The values leave out spin–orbit coupling."], "caution": "The crystal's structure or ground state is in some doubt; see the notes after the results.", "structure": {"cell": {"a": 5.775, "b": 5.779, "c": 5.84, "beta": 110.77}, "sites": [["Os", "4e", 0.2267, 0.0027, 0.2078], ["P", "4e", 0.3496, 0.1229, 0.626], ["S", "4e", 0.1632, 0.6225, 0.309]], "relaxed_in": "r²SCAN", "starting_structure": "a calculated one from the Materials Project"}, "values": {"conductivity_W_per_m_K": 19, "conductivity_by_axis_W_per_m_K": {"a": 18, "b": 17, "c": 20}, "principal_conductivities_W_per_m_K": [17, 18, 22], "isotopically_pure_conductivity_W_per_m_K": 19, "conductivity_in_100_nm_grains_W_per_m_K": 11, "conductivity_by_axis_within_one_100_nm_grain_W_per_m_K": {"a": 10, "b": 9.8, "c": 11}, "frequency_below_which_heat_is_carried_in_100_nm_grains_cm-1": {"50%": 111, "90%": 199}, "percent_of_heat_by_the_lowest_three_branches_in_100_nm_grains": 68, "lattice_thermal_diffusivity_mm2_per_s": 7.3, "isochoric_heat_capacity_MJ_per_m3_K": 2.59, "heat_carriers": {"median_free_path_nm": 77, "median_speed_km_per_s": 3.6, "median_lifetime_ps": 20, "percent_of_heat_capacity_that_carries_half_the_heat": 1.5}, "frequency_below_which_heat_is_carried_cm-1": {"50%": 90, "90%": 166}, "percent_of_heat_by_frequency_cm-1": {"0 to 25": 5, "25 to 50": 16, "50 to 75": 17, "75 to 100": 21, "100 to 125": 16, "125 to 150": 10, "150 to 175": 6, "175 to 200": 3, "200 to 225": 1, "over 225": 5}, "percent_of_heat_by_branch": {"1": 33, "2": 22, "3": 25, "4": 4, "5": 3, "6": 2, "7 to 36": 11}, "modes_that_carry_the_most_heat": [{"branch": 1, "at": "q = (0, 1/9, 0)", "equivalent_wavevectors": 2, "frequency_cm-1": 22, "speed_km_per_s": 3.4, "lifetime_ps": 260, "percent_of_heat": 1.8}, {"branch": 3, "at": "q = (0, 0, 1/9)", "equivalent_wavevectors": 2, "frequency_cm-1": 46, "speed_km_per_s": 6.7, "lifetime_ps": 57, "percent_of_heat": 1.5}, {"branch": 3, "at": "q = (1/9, 0, −1/9)", "equivalent_wavevectors": 2, "frequency_cm-1": 48, "speed_km_per_s": 6.0, "lifetime_ps": 67, "percent_of_heat": 1.5}, {"branch": 1, "at": "q = (1/9, 0, 0)", "equivalent_wavevectors": 2, "frequency_cm-1": 24, "speed_km_per_s": 3.6, "lifetime_ps": 180, "percent_of_heat": 1.4}, {"branch": 3, "at": "q = (0, 1/9, 1/9)", "equivalent_wavevectors": 4, "frequency_cm-1": 60, "speed_km_per_s": 6.2, "lifetime_ps": 34, "percent_of_heat": 1.4}, {"branch": 3, "at": "q = (1/9, 1/9, 0)", "equivalent_wavevectors": 4, "frequency_cm-1": 60, "speed_km_per_s": 6.2, "lifetime_ps": 33, "percent_of_heat": 1.3}, {"branch": 3, "at": "q = (0, 1/9, 0)", "equivalent_wavevectors": 2, "frequency_cm-1": 46, "speed_km_per_s": 7.0, "lifetime_ps": 43, "percent_of_heat": 1.3}, {"branch": 1, "at": "q = (0, 0, 1/9)", "equivalent_wavevectors": 2, "frequency_cm-1": 24, "speed_km_per_s": 3.8, "lifetime_ps": 140, "percent_of_heat": 1.2}], "heat_capacity_weighted_anharmonic_linewidth_percent_of_frequency": 0.67, "cubic_forces_at_classical_thermal_displacements_percent_of_harmonic": 13, "four_phonon_percent_of_heat_carrying_phonons_scattering": 3, "tunnelling_percent_of_conductivity": 1}, "ground_state": {"method": "r²SCAN", "program": "dft", "energy_above_hull_meV_per_atom": 74, "magnetic_order": "none"}, "notes_on_the_results": {"notes": ["The direction of the lowest principal value lies along b.", "The conductivity would be 3% higher without four-phonon scattering, and 1% lower in the relaxation-time approximation.", "Our own correction for the longest sound waves, which phono3py's mesh samples poorly, gives 10% of the conductivity.", "By the fitted force constants, the lowest optical mode at Γ is 147 cm⁻¹, with 96% of its kinetic energy on Os; and the lowest mode of the waves that double the cell, at q = (1/2, 0, 0), is 91 cm⁻¹, moving the atoms mostly along c, with 79% of its kinetic energy on Os and 13% on S. A mode can be low because its atoms are heavy, so these shares needn't show which atom is held most loosely.", "A separate calculation of its harmonic spectrum, by frozen waves, found no imaginary mode at its own wavevectors.", "The remaining notes are on the crystal's structure and ground state.", "The crystal lies 74 meV per atom above another structure of this formula, one from our own calculations in space group P2_1/c too but with its atoms arranged differently.", "At its size, the gap in r²SCAN is typically 20 to 40% too narrow, by our tests, and can be under half the real one."]}, "run_times": {"this_property": ["Drawing of randomly displaced supercells: 2 s on 4 vCPUs (AMD EPYC).", "r²SCAN single point, 96 runs: from 8 s (60 atoms, 6 k-points) to 23 s (60 atoms, 12 k-points) on 16 vCPUs, summing to 21 min.", "r²SCAN single point, 26 runs: from 16 s (36 atoms, 9 k-points) to 28 s (36 atoms, 12 k-points) on 4 vCPUs (AMD EPYC), summing to 10 min.", "r²SCAN DFPT permittivity and Born charges with their ground state (12 atoms, 150 k-points, further k-points of its own for the field's response): 30 s on 16 vCPUs (AMD EPYC).", "phono3py and FourPhonon, phonon Boltzmann transport with three-phonon scattering and randomly sampled four-phonon processes, after a fit of force constants to given forces (12 atoms, 729 three-phonon q-points): 5.8 min on 16 vCPUs (Intel Xeon).", "Together these used 7.9 vCPU-hours."]}}